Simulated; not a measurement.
{"formula": "SrHfGeO5", "space_group": "C2/c", "property": "lattice thermal conductivity", "of": {"temperature_K": 600}, "method": {"name": "the phonons' Boltzmann equation with three-phonon, four-phonon and isotope scattering, and wave-like tunnelling between branches, on forces from r²SCAN", "program": "The DFT code, phono3py 4.13 and FourPhonon 1.3, with our own scripts for the force constants", "known_error": "In our test of r²SCAN near 300 K on 7 crystals with such strongly damped phonons, it was typically a factor of 1.4 from the measured value, and mostly too low."}, "notes": ["The crystal is taken as perfectly ordered, and any mixing of its elements on one kind of site, as in a solid solution, would usually lower the conductivity, and greatly if their masses differ widely.", "The conductivity is a mean over directions, for the perfect lattice as it is at 0 K, whether or not that survives to this temperature.", "The force constants were fitted to the forces in 86 randomly displaced supercells, with Born charges found by perturbation theory with r²SCAN.", "The strongest bonds set the cubic forces' share, which says little of a loosely held atom.", "The carriers' medians are weighted by the heat that each mode carries, and that of the free path needn't be the product of the other two. These medians follow whichever modes still carry the heat, so more scattering can raise them.", "Branches are counted from the lowest at each wavevector.", "The phonons' mesh has 490 wavevectors, and a listed mode's share of the heat is that of all its equivalent wavevectors together. The modes nearest Γ also stand for the longer waves that the mesh misses, so their shares, and those of the lowest frequencies, depend on the mesh. The four-phonon rates are sampled at random, so the lifetime and share of a mode that is scattered mostly that way can be far off.", "Tunnelling between branches is in the conductivity, and is left out of the shares of the heat and of the medians.", "Wavevectors q are in the reciprocal axes of the conventional cell.", "The values leave out spin–orbit coupling.", "The remaining notes are on the crystal's structure and ground state.", "The gap in r²SCAN is typically 20 to 30% too narrow, by our tests."], "caution": "Some of these results are doubtful; see the notes after them.", "values": {"conductivity_W_per_m_K": 1.6, "conductivity_by_axis_W_per_m_K": {"a": 1.6, "b": 1.4, "c": 1.5}, "principal_conductivities_W_per_m_K": [1.4, 1.4, 1.9], "isotopically_pure_conductivity_W_per_m_K": 1.6, "conductivity_in_100_nm_grains_W_per_m_K": 1.4, "conductivity_by_axis_within_one_100_nm_grain_W_per_m_K": {"a": 1.5, "b": 1.3, "c": 1.4}, "frequency_below_which_heat_is_carried_in_100_nm_grains_cm-1": {"50%": 90, "90%": 588}, "percent_of_heat_by_the_lowest_three_branches_in_100_nm_grains": 39, "lattice_thermal_diffusivity_mm2_per_s": 0.57, "isochoric_heat_capacity_MJ_per_m3_K": 2.74, "heat_carriers": {"median_free_path_nm": 2.3, "median_speed_km_per_s": 2.4, "median_lifetime_ps": 1.1, "percent_of_heat_capacity_that_carries_half_the_heat": 2.4}, "frequency_below_which_heat_is_carried_cm-1": {"50%": 80, "90%": 584}, "percent_of_heat_by_frequency_cm-1": {"0 to 100": 60, "100 to 200": 16, "200 to 300": 6, "300 to 400": 4, "400 to 500": 3, "500 to 600": 3, "600 to 700": 6, "over 700": 2}, "percent_of_heat_by_branch": {"1": 12, "2": 22, "3": 11, "4": 6, "5": 8, "6": 4, "7 to 48": 38}, "modes_that_carry_the_most_heat": [{"branch": 2, "at": "q = (0, 0, 1/7)", "equivalent_wavevectors": 2, "frequency_cm-1": 24, "speed_km_per_s": 4.6, "lifetime_ps": 18, "percent_of_heat": 4.9}, {"branch": 2, "at": "q = (0, 1/5, 0)", "equivalent_wavevectors": 2, "frequency_cm-1": 24, "speed_km_per_s": 3.1, "lifetime_ps": 22, "percent_of_heat": 3.1}, {"branch": 1, "at": "q = (0, 0, 1/7)", "equivalent_wavevectors": 2, "frequency_cm-1": 17, "speed_km_per_s": 3.1, "lifetime_ps": 20, "percent_of_heat": 2.6}, {"branch": 2, "at": "q = (1/7, 0, 0)", "equivalent_wavevectors": 2, "frequency_cm-1": 24, "speed_km_per_s": 3.1, "lifetime_ps": 16, "percent_of_heat": 2.3}, {"branch": 3, "at": "q = (0, 0, 1/7)", "equivalent_wavevectors": 2, "frequency_cm-1": 38, "speed_km_per_s": 5.2, "lifetime_ps": 5.6, "percent_of_heat": 2.0}, {"branch": 3, "at": "q = (1/7, 0, −1/7)", "equivalent_wavevectors": 2, "frequency_cm-1": 37, "speed_km_per_s": 4.8, "lifetime_ps": 5.9, "percent_of_heat": 1.9}, {"branch": 2, "at": "q = (1/7, 1/5, 0)", "equivalent_wavevectors": 4, "frequency_cm-1": 39, "speed_km_per_s": 3.5, "lifetime_ps": 5.9, "percent_of_heat": 1.8}, {"branch": 2, "at": "q = (0, 1/5, 1/7)", "equivalent_wavevectors": 4, "frequency_cm-1": 33, "speed_km_per_s": 3.2, "lifetime_ps": 5.4, "percent_of_heat": 1.4}], "heat_capacity_weighted_anharmonic_linewidth_percent_of_frequency": 7.0, "cubic_forces_at_classical_thermal_displacements_percent_of_harmonic": 22, "four_phonon_percent_of_heat_carrying_phonons_scattering": 24, "tunnelling_percent_of_conductivity": 37}, "structure": {"cell": {"a": 6.971, "b": 9.315, "c": 7.512, "beta": 113.49}, "sites": [["Sr", "4e", 0, 0.3304, 0.25], ["Hf", "4a", 0, 0, 0], ["Ge", "4e", 0, 0.6827, 0.25], ["O", "4e", 0, 0.074, 0.25], ["O", "8f", 0.1006, 0.2095, 0.6143], ["O", "8f", 0.1856, 0.4344, 0.9128]], "relaxed_in": "r²SCAN", "starting_structure": "a calculated one from the Alexandria database"}, "ground_state": {"method": "r²SCAN", "program": "dft", "energy_above_hull_meV_per_atom": 0, "magnetic_order": "none"}, "notes_on_the_results": {"notes": ["The direction of the lowest principal value lies along b.", "The conductivity would be 30% higher without four-phonon scattering, and 1% lower in the relaxation-time approximation.", "Our own correction for the longest sound waves, which phono3py's mesh samples poorly, gives 7% of the conductivity.", "The grains' walls are taken to scatter every phonon. The conductivity in grains includes 0.57 W/(m K) of tunnelling, which was calculated again with the walls' scattering added to the modes' widths. The values by axis within one grain include tunnelling.", "Tunnelling isn't calculated again for the mean values without four-phonon scattering and with one isotope of each element, but is held at 0.57 W/(m K).", "By the fitted force constants, the lowest optical mode at Γ is 53 cm⁻¹, moving the atoms mostly along c, with 68% of its kinetic energy on Sr and 24% on Hf; and the lowest mode of the waves that double the cell, at q = (1/2, 1/2, 0), is 38 cm⁻¹, moving the atoms mostly along c, with 65% of its kinetic energy on Sr and 24% on Hf. Under 40 cm⁻¹ the fit can be off by tens of cm⁻¹, and can hide a weak instability. A mode can be low because its atoms are heavy, so these shares needn't show which atom is held most loosely.", "At 600 K its phonons are strongly damped. Heat then also shifts their frequencies, which is left out, and can change the value by a third or more.", "A separate calculation of its harmonic spectrum, by frozen waves, found no imaginary mode at its own wavevectors."]}, "run_times": {"this_property": ["Drawing of randomly displaced supercells: 2 s on 4 vCPUs (AMD EPYC).", "r²SCAN single point, 72 runs: from 8 s (48 atoms, 9 k-points) to 21 s (80 atoms, 9 k-points) on 16 vCPUs (AMD EPYC), summing to 16 min.", "r²SCAN single point, 18 runs: from 15 s (48 atoms, 4 k-points) to 25 s (64 atoms, 4 k-points) on 4 vCPUs (AMD EPYC), summing to 6.6 min.", "r²SCAN DFPT permittivity and Born charges with their ground state (16 atoms, 45 k-points, further k-points of its own for the field's response): 21 s on 16 vCPUs (AMD EPYC).", "phono3py and FourPhonon, phonon Boltzmann transport with three-phonon scattering and randomly sampled four-phonon processes, after a fit of force constants to given forces (16 atoms, 490 three-phonon q-points): 8.3 min on 16 vCPUs (AMD EPYC).", "Together these used 7.1 vCPU-hours."]}}